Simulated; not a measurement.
{"material": "amorphous SiO₂/largely crystalline HfO₂ with an oxide layer of 50% In and 50% Ti", "family": "dipole layers between amorphous silica and largely crystalline hafnia", "design": {"dopant": "In", "codopant": "Ti", "share": 50}, "added_cations_1e14_per_cm2": {"In": 3.63, "Ti": 3.63}, "method": "Learned potentials made this structure. NEP89 quenched the two films, and PET-MAD relaxed them, and then, with every mass set to 25 u, melted the middle of the stack at 5000 K, held it at 3200 K for 4.5 ps, cooled it to 1400 K in 9 ps and then to 100 K, and relaxed it. r²SCAN at 500 eV (PAW, Γ point, dipole correction) then relaxed it for up to 12 steps, towards 0.12 eV/Å. Atoms tagged 0 stayed where the potentials put them, and those tagged 2 moved as one body. The undoped stacks' and crystalline oxides' values were calculated beforehand in the DFT code, with the same PAW files. A threshold shift is the vacuum step of a blank, which is the same stack with a layer of HfO₂, less this stack's.", "check_against_measurements": "This method missed its check: for six elements, differences between mean shifts were 0.32 V off, where 0.25 was allowed and predicting no change gives 0.44. That supports a large change's direction, and not its size. The other quantities are unchecked. No measured shift was compared for In. Measured with Ti alone, in other stacks: about +0.25 V for 1 nm of its oxide (Maeng et al., Applied Physics Letters 96, 082905, 2010).", "limits": "There is no silicon channel, gate metal or fixed charge, and the layer was put at the interface by hand. The potentials have no explicit long-range electrostatics. PET-MAD's energies favour large dipoles more than r²SCAN's do, so it probably exaggerates differences between layers. The slab's free faces can set its gap. The melt's height is fixed by an assumed volume for each oxide, which the added thickness mostly repeats.", "note": "This is one small glass. Its step scatters from glass to glass by 0.6 to 1.2 V, depending on the layer, so only the mean of many is a prediction. A state's shares are as the DFT code divides it among the atoms, and another division would give other shares.", "zero_of_the_shifts": "The blank only adds HfO₂ to HfO₂, which should shift nothing, yet its vacuum step lies 0.26 ± 0.05 V from that of the stack with no layer, for an unknown cause. So the zero of these shifts is unsure by about that much, and those from the blank were mostly more negative than the measured ones. This layer's mean shift is negative from the blank and positive from the stack with no layer, so the calculation doesn't show which way it moves a threshold.", "threshold_shift_of_all_cells_V": {"mean": -0.048, "standard_error": 0.059, "cells": 126, "mean_from_the_stack_with_no_layer": 0.223}, "r2SCAN": {"vacuum_step_hafnia_less_silica_eV": -2.842, "slab_gap_eV": 2.448, "highest_filled_state_shares": {"Si": 0.03, "O": 0.96, "Hf": 0.0, "Ti": 0.0, "In": 0.01}, "lowest_empty_state_shares": {"Si": 0.0, "O": 0.24, "Hf": 0.05, "Ti": 0.61, "In": 0.11}, "threshold_shift_V": 1.438, "largest_force_left_eV_per_angstrom": 0.09, "dopants": {"In": {"effective_coordination_number": 4.29, "oxygen_bond_angstrom": 2.108, "share_of_its_oxygens_on_Si": 0.4, "share_of_its_oxygens_on_Hf": 0.47}, "Ti": {"effective_coordination_number": 3.89, "oxygen_bond_angstrom": 1.837, "share_of_its_oxygens_on_Si": 0.25, "share_of_its_oxygens_on_Hf": 0.62}}, "Si_O_Si_bridges": 42, "oxygens_on_one_Si": 12, "O_O_bonds": 0}, "structure_from_the_learned_potentials": {"cell_angstrom": [10.5, 10.5, 29.0], "elements": "Si O Si O O Si Si O Si O O O O Si O Si O O O O Si O Si O O Si Si Si O O O O Si O O Si O O O Si O O O Si O Si O O O O O O O Si Si O O O O O O O Si Si Si O Si O O Si O O O Hf O O O Hf Hf O Hf O O O O O O O O O O Hf O O O Hf O O O Hf O O O O O Hf O O O Hf O Hf O Hf Hf O Hf O O O O O Hf Hf O Hf Hf O O O Hf O Hf Hf O O Hf O O O Hf O Hf Hf Ti O In O O O In O In O Ti O Ti Ti O O O In O O O O", "tags": "0000110001101111111110100001111010101101010011010100110011100000000011001221112122121221222111111121221122212212212212111222111122122112212221111111111111111111111111", "positions_angstrom": [[4.75, 7.036, 8.638], [2.42, 5.132, 5.892], [0.911, 1.338, 6.157], [9.968, 1.146, 5.388], [8.734, 2.852, 14.095], [7.276, 5.596, 9.305], [4.015, 5.354, 6.269], [6.361, 6.863, 8.848], [9.177, 10.267, 5.821], [10.043, 8.041, 9.521], [9.468, 8.584, 14.474], [8.077, 5.046, 7.99], [1.864, 2.908, 12.984], [3.766, 1.317, 10.601], [6.372, 4.401, 9.932], [9.004, 7.719, 10.709], [3.32, 4.898, 10.204], [8.245, 6.317, 10.379], [4.341, 1.009, 9.118], [2.027, 8.87, 9.499], [1.936, 4.757, 9.414], [4.184, 5.686, 7.878], [3.165, 8.789, 10.653], [8.884, 2.545, 8.102], [4.571, 6.675, 5.481], [6.017, 2.934, 6.244], [1.333, 4.062, 6.485], [8.611, 2.362, 12.539], [2.656, 7.955, 11.94], [9.761, 7.46, 12.076], [3.7, 10.241, 11.18], [9.097, 10.41, 7.461], [8.257, 7.579, 15.019], [2.568, 8.235, 5.5], [2.215, 1.824, 10.716], [8.727, 3.839, 7.129], [8.041, 9.066, 10.75], [6.929, 0.88, 9.82], [7.56, 3.459, 6.04], [5.047, 7.712, 14.901], [10.188, 4.301, 6.492], [7.362, 3.195, 11.928], [1.618, 2.688, 5.651], [0.97, 7.788, 8.853], [1.422, 6.264, 9.044], [8.159, 0.182, 10.66], [4.386, 8.223, 7.577], [8.218, 0.798, 12.171], [6.209, 0.022, 7.496], [9.525, 0.655, 9.866], [0.701, 8.116, 7.319], [10.209, 9.089, 5.3], [0.932, 4.073, 10.509], [1.15, 2.82, 11.521], [6.171, 10.5, 5.866], [0.667, 1.459, 7.756], [4.173, 6.51, 14.173], [4.859, 2.377, 11.231], [4.251, 7.644, 10.086], [5.818, 1.536, 5.405], [7.659, 10.104, 5.291], [1.819, 3.884, 8.007], [4.148, 8.184, 5.955], [5.887, 1.155, 8.606], [1.2, 8.951, 6.014], [4.926, 4.071, 5.852], [9.696, 1.158, 8.347], [5.078, 9.391, 5.365], [4.546, 9.156, 14.263], [5.913, 3.688, 11.352], [1.77, 10.483, 6.026], [5.759, 2.565, 7.815], [1.06, 7.723, 20.045], [4.252, 2.465, 23.285], [0.252, 9.468, 21.697], [6.716, 4.244, 20.048], [2.854, 4.304, 15.996], [5.105, 9.604, 19.65], [6.918, 7.715, 22.182], [5.134, 2.197, 17.286], [4.255, 5.963, 23.284], [3.109, 0.715, 23.707], [8.856, 9.175, 19.161], [5.551, 7.713, 23.655], [4.537, 7.64, 16.438], [0.254, 5.967, 21.696], [5.503, 9.467, 21.698], [8.937, 6.355, 18.948], [0.3, 4.214, 23.652], [8.028, 2.465, 21.893], [8.031, 5.965, 21.892], [2.698, 4.533, 18.043], [3.754, 6.272, 18.489], [3.032, 9.812, 16.518], [3.455, 8.858, 19.023], [5.336, 5.792, 19.58], [6.662, 7.691, 14.62], [1.447, 0.67, 20.092], [8.359, 4.215, 23.704], [0.245, 5.874, 19.577], [5.5, 2.466, 21.698], [3.111, 7.716, 23.706], [4.28, 3.968, 19.264], [1.53, 9.627, 14.09], [0.249, 2.464, 21.694], [9.504, 2.464, 23.281], [3.108, 4.216, 23.709], [0.539, 4.454, 14.846], [5.55, 4.214, 23.654], [9.507, 9.464, 23.285], [7.316, 3.955, 16.213], [9.504, 5.964, 23.282], [0.302, 0.716, 23.654], [8.14, 4.485, 18.222], [1.667, 4.215, 22.181], [2.781, 9.466, 21.894], [1.64, 2.744, 14.918], [5.503, 5.964, 21.697], [6.738, 0.712, 20.067], [0.811, 9.1, 17.562], [1.905, 2.576, 17.974], [8.361, 0.717, 23.709], [4.254, 9.465, 23.283], [6.917, 0.715, 22.183], [6.241, 7.69, 20.025], [0.341, 9.555, 19.45], [7.574, 7.752, 18.341], [9.617, 3.945, 19.564], [2.778, 2.466, 21.896], [2.782, 5.964, 21.895], [5.6, 2.467, 19.488], [5.551, 0.717, 23.656], [1.667, 0.714, 22.18], [2.757, 7.848, 17.444], [8.31, 7.98, 16.584], [8.029, 9.465, 21.901], [1.669, 7.715, 22.18], [4.239, 0.935, 19.358], [8.36, 7.712, 23.708], [0.302, 7.716, 23.653], [6.917, 4.215, 22.18], [1.611, 4.285, 19.97], [7.957, 0.411, 18.401], [0.51, 2.447, 19.511], [3.15, 10.185, 14.725], [9.838, 1.0, 18.744], [3.66, 5.974, 11.932], [9.635, 4.273, 16.971], [0.494, 1.338, 15.589], [10.096, 2.472, 11.868], [0.862, 7.846, 13.149], [8.708, 6.046, 14.745], [3.313, 1.13, 17.44], [1.37, 6.047, 17.928], [6.756, 2.307, 16.436], [1.84, 7.271, 15.565], [9.244, 4.363, 15.175], [2.445, 5.811, 14.805], [7.378, 2.482, 18.31], [7.788, 0.813, 16.44], [5.263, 4.789, 12.307], [0.051, 9.861, 15.698], [6.603, 5.935, 18.041], [1.83, 5.882, 13.136], [6.41, 9.496, 18.122], [3.322, 1.486, 15.125]]}, "structure_after_r2SCAN": {"cell_angstrom": [10.5, 10.5, 29.0], "elements": "Si O Si O O Si Si O Si O O O O Si O Si O O O O Si O Si O O Si Si Si O O O O Si O O Si O O O Si O O O Si O Si O O O O O O O Si Si O O O O O O O Si Si Si O Si O O Si O O O Hf O O O Hf Hf O Hf O O O O O O O O O O Hf O O O Hf O O O Hf O O O O O Hf O O O Hf O Hf O Hf Hf O Hf O O O O O Hf Hf O Hf Hf O O O Hf O Hf Hf O O Hf O O O Hf O Hf Hf Ti O In O O O In O In O Ti O Ti Ti O O O In O O O O", "tags": "0000110001101111111110100001111010101101010011010100110011100000000011001221112122121221222111111121221122212212212212111222111122122112212221111111111111111111111111", "positions_angstrom": [[4.75, 7.036, 8.638], [2.42, 5.132, 5.892], [0.911, 1.338, 6.157], [9.968, 1.146, 5.388], [8.756, 2.609, 14.11], [7.272, 5.584, 9.3], [4.015, 5.354, 6.269], [6.361, 6.863, 8.848], [9.177, 10.267, 5.821], [10.053, 8.038, 9.54], [9.414, 8.27, 14.642], [8.077, 5.046, 7.99], [1.897, 2.79, 13.007], [3.791, 1.256, 10.622], [6.403, 4.376, 9.957], [8.944, 7.74, 10.661], [3.31, 4.862, 10.212], [8.249, 6.302, 10.373], [4.358, 0.958, 9.139], [2.035, 8.842, 9.522], [1.923, 4.738, 9.418], [4.184, 5.686, 7.878], [3.174, 8.729, 10.67], [8.884, 2.545, 8.102], [4.571, 6.675, 5.481], [6.017, 2.934, 6.244], [1.333, 4.062, 6.485], [8.627, 2.248, 12.524], [2.653, 7.849, 11.938], [9.608, 7.626, 12.103], [3.704, 10.18, 11.214], [9.097, 10.41, 7.461], [8.198, 7.226, 15.052], [2.568, 8.235, 5.5], [2.241, 1.771, 10.725], [8.727, 3.839, 7.129], [7.951, 9.052, 10.609], [6.941, 0.925, 9.81], [7.56, 3.459, 6.04], [5.013, 7.393, 14.936], [10.188, 4.301, 6.492], [7.39, 3.126, 11.956], [1.618, 2.688, 5.651], [0.97, 7.788, 8.853], [1.402, 6.252, 9.073], [8.146, 0.157, 10.603], [4.386, 8.223, 7.577], [8.226, 0.702, 12.139], [6.209, 0.022, 7.496], [9.532, 0.64, 9.862], [0.701, 8.116, 7.319], [10.209, 9.089, 5.3], [0.946, 4.02, 10.531], [1.175, 2.754, 11.527], [6.171, 10.5, 5.866], [0.667, 1.459, 7.756], [4.079, 6.218, 14.236], [4.889, 2.315, 11.25], [4.263, 7.613, 10.096], [5.818, 1.536, 5.405], [7.659, 10.104, 5.291], [1.819, 3.884, 8.007], [4.148, 8.184, 5.955], [5.887, 1.155, 8.606], [1.2, 8.951, 6.014], [4.926, 4.071, 5.852], [9.696, 1.158, 8.347], [5.078, 9.391, 5.365], [4.533, 8.848, 14.3], [5.947, 3.629, 11.359], [1.77, 10.483, 6.026], [5.759, 2.565, 7.815], [0.88, 7.364, 20.165], [4.038, 2.098, 23.388], [0.038, 9.102, 21.799], [6.537, 3.877, 20.16], [2.75, 3.961, 16.064], [4.984, 9.235, 19.738], [6.704, 7.348, 22.285], [4.902, 1.975, 17.413], [4.04, 5.596, 23.387], [2.895, 0.348, 23.81], [8.73, 8.827, 19.18], [5.337, 7.346, 23.757], [4.548, 7.35, 16.488], [0.04, 5.6, 21.799], [5.288, 9.1, 21.801], [8.784, 5.991, 19.072], [0.085, 3.848, 23.754], [7.814, 2.098, 21.996], [7.816, 5.598, 21.994], [2.568, 4.178, 18.121], [3.711, 5.861, 18.421], [3.025, 9.474, 16.581], [3.371, 8.402, 19.155], [5.201, 5.419, 19.666], [6.616, 7.352, 14.606], [1.267, 0.304, 20.198], [8.144, 3.848, 23.807], [0.096, 5.514, 19.669], [5.285, 2.099, 21.801], [2.896, 7.349, 23.809], [4.082, 3.629, 19.452], [1.523, 9.277, 14.188], [0.035, 2.097, 21.796], [9.29, 2.097, 23.384], [2.894, 3.849, 23.812], [0.515, 4.16, 14.893], [5.336, 3.847, 23.757], [9.292, 9.097, 23.388], [7.211, 3.582, 16.242], [9.289, 5.597, 23.384], [0.088, 0.349, 23.756], [8.014, 4.126, 18.27], [1.453, 3.848, 22.283], [2.566, 9.099, 21.997], [1.64, 2.45, 14.92], [5.288, 5.598, 21.8], [6.584, 0.369, 20.159], [0.795, 8.781, 17.664], [1.755, 2.23, 18.086], [8.146, 0.35, 23.812], [4.04, 9.098, 23.386], [6.703, 0.348, 22.286], [6.109, 7.317, 20.125], [0.197, 9.184, 19.522], [7.438, 7.378, 18.414], [9.453, 3.555, 19.613], [2.563, 2.099, 21.998], [2.567, 5.597, 21.997], [5.402, 2.12, 19.576], [5.336, 0.35, 23.758], [1.452, 0.347, 22.282], [2.759, 7.491, 17.482], [8.157, 7.444, 16.652], [7.815, 9.098, 22.003], [1.455, 7.348, 22.283], [4.091, 0.54, 19.412], [8.146, 7.345, 23.811], [0.087, 7.349, 23.755], [6.702, 3.848, 22.283], [1.43, 3.915, 20.081], [7.794, 0.082, 18.471], [0.355, 2.082, 19.605], [3.148, 9.869, 14.785], [9.684, 0.656, 18.795], [3.646, 5.872, 11.962], [9.521, 4.057, 17.026], [0.546, 1.014, 15.656], [10.126, 2.397, 11.891], [0.816, 7.653, 13.051], [8.669, 5.719, 14.667], [3.135, 0.798, 17.509], [1.265, 5.689, 18.068], [6.528, 1.999, 16.514], [1.813, 6.887, 15.71], [9.211, 4.078, 15.211], [2.332, 5.486, 14.825], [7.173, 2.149, 18.389], [7.535, 0.495, 16.52], [5.274, 4.714, 12.322], [0.086, 9.524, 15.782], [6.469, 5.544, 18.138], [1.725, 5.742, 13.146], [6.29, 9.135, 18.214], [3.312, 1.175, 15.142]]}, "run_times": ["melt and quench of 2 cells with the learned potential PET-MAD, 64 runs (166 atoms): 2,006 to 6,057 s each on 4 vCPUs (AMD EPYC, Intel Xeon).", "r²SCAN relaxation, 127 runs (166 atoms): 87 to 971 s each on 16 vCPUs (AMD EPYC, Intel Xeon).", "HSE06 single point, 4 runs (166 atoms): 554 to 1,938 s each on 16 vCPUs (AMD EPYC, Intel Xeon)."]}